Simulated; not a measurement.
{"formula": "NiRh4Zn5", "space_group": "P4/mmm", "property": "electron–phonon coupling and superconductivity", "method": {"name": "Harmonic phonons and their coupling to the electrons by linear response in r²SCAN, without spin–orbit coupling, and then the isotropic Eliashberg equations, with an assumed μ* of 0.13, the conventional value (arXiv:cond-mat/9604124), which we take at the phonons' root mean square energy", "program": "dft", "known_error": "In our tests on 39 superconductors it gave 0.3 to 5.5 times the measured transition temperature, and typically 1.3 times, on 20 its λ was typically 1.5 times the value inferred from experiment, and a few metals that hardly superconduct, or don't, got transitions of up to 12 K."}, "notes": ["The mesh of phonons stands for a supercell 12 Å wide. The electrons' smearing of 0.4 eV, with which the phonons were calculated, can hide a weak charge-density wave. For the sums over the Fermi surface, the phonons and their coupling were interpolated onto a much denser mesh.", "With an eighth of the points on the mesh for the Fermi surface, λ comes out within 1%. The full mesh's density of states is within 3% of the converged one. The phonons' own mesh wasn't refined. At q = (0, 0, 0.5), q = (0.5, 0, 0.5) and q = (0.5, 0.5, 0.5) in the reciprocal axes of the cell that is given, where a distortion would double the primitive cell, the phonons are merely interpolated, so an instability there could be missed.", "A transition temperature of zero means that none was found down to 0.1 K."], "values": {"electron_phonon_coupling_lambda": 0.16, "lambda_by_the_element_that_moves": {"Ni": 0.02, "Rh": 0.08, "Zn": 0.07}, "three_lowest_branches_share_of_lambda_percent": 29, "most_strongly_coupled_share_of_the_zone_that_gives_half_of_lambda_percent": 41, "superconducting_temperature_K": 0.0, "superconducting_temperature_at_other_mu_star_K": {"0.10": 0, "0.16": 0}, "superconducting_temperature_anisotropic_K": 0.0, "sommerfeld_coefficient_with_phonon_enhancement_mJ_per_K2_per_mol_of_formula_units": 11, "states_of_both_spins_at_fermi_level_per_eV_per_atom": 0.41, "plasma_energy_eV": 5.9, "root_mean_square_fermi_speed_1e6_m_per_s": 0.65, "coupling_weighted_logarithmic_mean_phonon_energy_meV": 15, "coupling_weighted_root_mean_square_phonon_energy_meV": 17, "lambda_times_mean_square_phonon_energy_meV2": 48, "phonon_energy_below_which_half_of_lambda_lies_meV": 15, "highest_phonon_energy_meV": 32}, "structure": {"cell": {"a": 2.969, "c": 14.71}, "sites": [["Ni", "1a", 0, 0, 0], ["Rh", "2g", 0, 0, 0.1925], ["Rh", "2g", 0, 0, 0.398], ["Zn", "1d", 0.5, 0.5, 0.5], ["Zn", "2h", 0.5, 0.5, 0.0924], ["Zn", "2h", 0.5, 0.5, 0.2955]], "relaxed_in": "r²SCAN", "starting_structure": "a calculated one from the Alexandria database"}, "ground_state": {"method": "r²SCAN", "program": "dft", "energy_above_hull_meV_per_atom": 4, "magnetic_order": "none"}, "run_times": {"this_property": ["r²SCAN single point, 2 runs (10 atoms): 9 s (64 k-points) and 27 s (676 k-points) on 4 vCPUs (Intel Xeon).", "r²SCAN relaxation (10 atoms, 324 k-points, 4 steps): 5 s on 16 vCPUs (AMD EPYC).", "r²SCAN DFPT electron–phonon coupling with its ground state, Boltzmann resistivity and Eliashberg equations (10 atoms, 432 k-points, 16-point q-mesh, 8,192-point fine k- and q-mesh): 19 min on 60 vCPUs (Intel Xeon).", "Together these used 19 vCPU-hours."]}}